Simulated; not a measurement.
{"formula": "Ru2O3F3", "space_group": "R-3", "property": "refractive index and optical absorption", "method": {"name": "r²SCAN by independent particles, moved to HSE06's gap, without excitons, local fields, phonons or spin–orbit coupling", "program": "dft", "known_error": "We have no test on magnets, and in our tests on 54 other crystals with direct gaps over 1.2 eV, it missed the refractive index measured below the gap by 3% on average."}, "notes": ["The onsets share the error of HSE06's gap. In our one test on a magnet of a 4d or 5d metal HSE06's gap was about 2 eV wider than the measured one, and in 44 magnetic insulators of 3d metals it missed by 0.7 eV on average.", "Coordinates of k are in the reciprocal axes of the conventional cell.", "The remaining notes are on the crystal's structure and ground state.", "r²SCAN can choose the wrong magnetic order, or give one to a crystal that really has none."], "caution": "Some of these results are doubtful; see the notes after them.", "values": {"refractive_index_at_long_wavelengths": 3.48, "electronic_permittivity": 12.1, "refractive_index_at_589_nm": 3.99, "refractive_index_at_589_nm_by_polarisation": {"across c": 4.47, "along c": 2.96}, "birefringence_at_long_wavelengths": 1.021, "birefringence_at_589_nm": 1.257, "abbe_number": null, "onset_of_direct_absorption_at_1_per_μm_eV": 1.35, "onset_above_band_gap_eV": 0.25, "onset_of_direct_absorption_at_10_per_μm_eV": 1.54, "direct_absorption_at_589_nm_per_μm": 69, "efficiency_of_an_ideal_solar_cell_0.5_μm_thick_by_direct_absorption_percent": 25.8}, "structure": {"cell": {"a": 10.445, "c": 12.703}, "sites": [["Ru", "6c", 0, 0, 0.2338], ["Ru", "18f", 0.0004, 0.4964, 0.2371], ["O", "18f", 0.025, 0.8609, 0.165], ["O", "18f", 0.0351, 0.7717, 0.4637], ["F", "18f", 0.0257, 0.8622, 0.6632], ["F", "18f", 0.0387, 0.7765, 0.9627]], "relaxed_in": "r²SCAN", "starting_structure": "a calculated one from the Alexandria database"}, "ground_state": {"method": "r²SCAN", "program": "dft", "energy_above_hull_meV_per_atom": 23, "magnetic_order": "antiferromagnetic"}, "notes_on_the_results": {"notes": ["Every transition is moved up by 1.08 eV, which makes the least direct gap 1.33 eV, as in HSE06. The band gap in HSE06 is 1.11 eV, and without phonons nothing is absorbed between the two.", "The transition across r²SCAN's least direct gap, at the zone-boundary point k = (0.5, 0, 0.5), is weak: its Kane energy 2|p|²/m is 0.02 eV, as a mean over polarisations (0.03 across c and 0.00 along c). No transition at that point up to 3.0 eV higher has a mean Kane energy of 1 eV.", "Some polarisation reaches 1 per μm at 1.33 eV, and at 1.47 eV all of them do, a spread of 0.14 eV. By axis, it is first reached at 1.34 eV across c and 1.43 eV along c.", "Up to 8 eV, the mean ε₂, smoothed by 0.1 eV, has peaks of 26 at 2.0 eV and 5.2 at 5.4 eV.", "Light of 589 nm lies above the direct gap, so the index there is the real part of a complex one, which we haven't tested and which can change fast with the wavelength. The mean index doesn't rise from 656 nm to 486, where it is 5.03 and 2.25, so it has no Abbe number.", "Sunlight (AM1.5G) offers 44.1 mA/cm² above the band gap of 1.11 eV, of which a film 500 nm thick on a mirror, with no reflection at its front, absorbs 34.6 by direct transitions. With only the radiative loss of a perfect absorber with that gap, a film's efficiency would be 25.8%. That is as uncertain as the absorption near the edge.", "The shift exceeds the gap that it corrects, so the strength of the absorption near the edge is uncertain. Where that absorption is strong, the index is uncertain too, even at long wavelengths. In a magnet one shift for all transitions is crude, and those within an ion's own shell, which colour many such crystals, are missing. Its magnetic order, with its orbitals, has less symmetry than the given structure, and so adds to any difference between polarisations. Domains, or warmth, would average that part out.", "The order of its spins splits polarisations that the given structure makes alike, so the spread of the onsets is unsure, and the birefringence may owe something to that order.", "The remaining notes are on the crystal's structure and ground state.", "In its magnetic order, a distortion strains the crystal by up to 0.4% and shifts atoms by up to 0.09 Å, which is averaged out in the structure that is given.", "Without a U, the gap in r²SCAN of a compound with moments on an open d shell can be several times too narrow.", "The ground state leaves out spin–orbit coupling, which is strong on Ru, and can change or remove the moments, and with them the order and any gap."]}, "run_times": {"this_property": ["HSE06 single point with band energies (32 atoms, 16 k-points, bands at 1 k-point, spin-polarised): 3.2 min on 16 vCPUs (AMD EPYC).", "r²SCAN single point with independent-particle optics (32 atoms, 96 k-points, 48-point k-mesh for the optics, 271 bands, k·p interpolation between the k-points, spin-polarised): 4.3 min on 16 vCPUs (AMD EPYC).", "r²SCAN single point with independent-particle optics (32 atoms, 96 k-points, 1 k-point for the optics, 77 empty bands, spin-polarised): 5.3 min on 16 vCPUs (AMD EPYC).", "Together these used 3.4 vCPU-hours."]}}